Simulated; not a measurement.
{"formula": "Ba3Ti2O7", "space_group": "Fmm2", "property": "surface energy and band edges", "of": {"face": "(1 1 0)", "termination": "half a plane of O, with BaO at 0.85 Å, half a plane of O at 1.04 Å and Ti at 1.34 Å beneath it as cut"}, "method": {"name": "r²SCAN on a slab, with HSE06 for the band edges that are marked so", "program": "dft", "known_error": "In our tests on ten faces, ionisation energies were on average 0.4 eV off in HSE06 and 0.8 in r²SCAN, and up to 1.1 and 1.7 too low (MgO), and seven faces' affinities 0.3 and 0.4 eV off on average, and up to 0.9 and 1.2; the surface energy is untested."}, "notes": ["The cut isn't flat, but goes round some atoms.", "The cut breaks 25.5 Ba–O (2.74 to 2.85 Å) and 6.4 Ti–O (2.15 Å) bonds per nm², for the two new faces together.", "The slab is bare and stoichiometric. A learned potential (PET-OMat) chose its cut and starting positions, from which r²SCAN relaxed it, with its middle held. A reconstruction may have been missed.", "The remaining notes are on the crystal's structure and ground state.", "The gap in r²SCAN is typically 20 to 30% too narrow, by our tests."], "structure": {"cell": {"a": 5.697, "b": 21.234, "c": 5.714}, "sites": [["Ba", "4a", 0, 0, 0], ["Ba", "8c", 0, 0.1835, 0.0014], ["Ti", "8c", 0, 0.095, 0.4882], ["O", "4a", 0, 0, 0.5147], ["O", "8c", 0, 0.1861, 0.5142], ["O", "16e", 0.245, 0.0945, 0.2659]], "relaxed_in": "r²SCAN", "starting_structure": "a calculated one from the Materials Project", "slab": {"atoms": 72, "thickness_A": 16.5, "surface_cell": {"a": 5.71, "b": 10.99, "gamma": 90.0}}}, "values": {"surface_energy_J_per_m2": 1.04, "ionisation_energy_eV": 5.47, "electron_affinity_eV": 2.7, "ionisation_energy_hse06_eV": 6.18, "electron_affinity_hse06_eV": 2.31, "gap_at_face_eV": 2.77, "tensile_surface_stress_averaged_over_directions_N_per_m": -0.5, "outer_atoms_move_out_from_slab_middle_A": {"O": -0.24}}, "ground_state": {"method": "r²SCAN", "program": "dft", "energy_above_hull_meV_per_atom": 5, "magnetic_order": "none"}, "run_times": {"this_property": ["The learned potential PET-OMat, first guess at the structure, which DFT may not use (12 atoms): 8 s on 4 vCPUs (Intel Xeon).", "The learned potential PET-OMat, screening and relaxations of candidate slabs, 3 runs (at most 128 atoms): from 2.1 min (1 face) to 5.2 min (14 faces) on 16 vCPUs (AMD EPYC), summing to 9.7 min.", "r²SCAN relaxation in a fixed cell (12 atoms, 16 k-points, cell with vacuum, 5 steps): 17 s on 4 vCPUs (Intel Xeon 6975P-C).", "r²SCAN relaxation in a fixed cell, 5 runs (cell with vacuum): from 11 s (24 atoms, 16 k-points, 3 steps) to 3.3 min (168 atoms, 3 k-points, 8 steps) on 16 vCPUs (AMD EPYC), summing to 7.3 min.", "r²SCAN single point, 6 runs: from 7 s (12 atoms, 75 k-points) to 18 s (24 atoms, 25 k-points, cell with vacuum) on 4 vCPUs (AMD EPYC), summing to 67 s.", "r²SCAN single point, 6 runs (cell with vacuum): from 21 s (48 atoms, 6 k-points) to 2.1 min (168 atoms, 4 k-points) on 16 vCPUs (AMD EPYC), summing to 5.3 min.", "r²SCAN single point with band energies, 3 runs (cell with vacuum): from 23 s (24 atoms, 25 k-points, bands at 34 k-points) to 5.3 min (168 atoms, 4 k-points, bands at 12 k-points) on 16 vCPUs (AMD EPYC), summing to 7.2 min.", "r²SCAN single point with band energies, 2 runs (12 atoms, bands at 1 k-point): 8 s (49 k-points) and 11 s (64 k-points) on 4 vCPUs (AMD EPYC).", "HSE06 single point with band energies (12 atoms, 64 k-points, bands at 2 k-points): 18 s on 16 vCPUs (AMD EPYC).", "HSE06 single point, 2 runs (cell with vacuum): 21 s (12 atoms, 9 k-points) and 28 min (48 atoms, 6 k-points) on 16 vCPUs (AMD EPYC).", "HSE06 single point (108 atoms, 3 k-points, cell with vacuum): 2.2 h on 32 vCPUs (Intel Xeon).", "Together these used 84 vCPU-hours.", "These runs were for 3 cuts of its faces together."]}}